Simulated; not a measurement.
{"material": "amorphous Ga₀.₅Si₀.₅O₁.₅N₀.₁₇ on GaN", "family": "amorphous insulators on GaN and silicon carbide", "design": {"channel": "GaN", "host": "Si", "guest": "Ga", "share": 0.5, "nitrogen": 0.1}, "what": "one periodic stack of amorphous Ga₀.₅Si₀.₅O₁.₅N₀.₁₇ and GaN(0001), with two interfaces", "formula": "Ga144H18N128O81Si24", "method": "Quenched from the melt with the learned potential PET-MAD, and partly relaxed in r²SCAN with the channel's inner planes held. The barriers use this stack's line-up, HSE06 edges for the channel, and dielectric-dependent PBE0 edges for the vibrating glass. The channel is two mirrored halves, whose backs are capped with hydrogen and face each other across a gap.", "check_against_measurements": {"summary": "Barriers for holes were compared with 18 photoemission values from three groups, mostly of simple oxides on GaN. A change of insulator within one group's values was 0.63 eV off, against 1.03 eV for predicting no change, but among the metal oxides alone it was hardly better than predicting no change. Barriers for electrons failed the same check (1.6 eV off, no better than no change), and oxynitrides, the interface's own dipole and the other properties are unchecked.", "properties": {"barrier for holes": {"bar": "missed, with an error in a change of 0.63 eV, where 0.5 was allowed and predicting no change gives 1.03", "least_change_taken_as_resolved": "0.65 eV"}}, "failed": {"barrier for electrons": "an error in a change of 1.63 eV, against a bar of 0.50 and 1.60 for predicting no change"}}, "known_limit": "Against 12 measured cases on GaN and SiC, ten of this method's conduction edges were within about 0.8 eV, as often high as low. MgO's was about 3 eV too low, and that of an oxide of Al and Ti 1.5 eV too high. So a change in the barrier for electrons between insulators was no better than predicting none.", "caveats": ["By our own rule, a cell is partly crystallised if its cations' strongest Bragg peak is over half a perfect crystal's. Glassy ones have 0.15 to 0.4 of it, and some lie between.", "The hybrid's gaps of these glasses can miss those of real films by about 2 eV either way. Silica's is 9.9 eV against a measured 8.9 (Afanas'ev and Stesmans, 2000), and MgO's barriers on GaN are 2.3 eV for holes and 0.1 for electrons, against a measured 1.2 and 2.8 (Supardan and colleagues, 2019)."], "against_photoemission": "This very pair wasn't compared. In the check's Ga₂O₃ on GaN, the insulator's conduction edge over the channel's valence edge is 0.38 eV below one group's measured value, and the barrier for holes is within 0.1 eV of one group's measured value. In the check's SiO₂ on GaN, the barrier for holes is within 0.1 eV of the median of 2 series of measurements (whose values span 1.2 eV). Nitrogen moves the valence edge, and this design may miss by another amount.", "quench_ps": 13.8, "partly_crystallised": false, "strongest_bragg_peak_of_the_cations": 0.171, "barriers_ev": {"electrons": 2.388, "holes": 0.81}, "r2scan_gap_at_one_k_point_ev": 0.982, "largest_force_left_ev_angstrom": 0.098, "structure_from_learned_potential": {"lattice_angstrom": [[9.567, 5.524, 0.0], [-9.567, 5.524, 0.0], [0.0, 0.0, 49.176]], "sites_fractional": [["Ga", 0.0096, 0.4937, 0.5755], ["Ga", 0.1686, 0.8334, 0.5634], ["Ga", 0.0032, 0.0011, 0.5688], ["Ga", 0.1781, 0.341, 0.5759], ["Ga", 0.3294, 0.6545, 0.5735], ["Ga", 0.34, 0.1723, 0.5685], ["Ga", 0.5071, 0.5009, 0.5705], ["Ga", 0.6696, 0.8354, 0.5688], ["Ga", 0.5037, 0.9996, 0.5672], ["Ga", 0.6735, 0.3336, 0.5696], ["Ga", 0.8329, 0.6607, 0.5699], ["Ga", 0.8426, 0.1696, 0.5704], ["N", 0.1677, 0.6673, 0.5581], ["N", 0.337, 0.0012, 0.5564], ["N", 0.1707, 0.1669, 0.5577], ["N", 0.3408, 0.498, 0.5576], ["N", 0.4967, 0.8276, 0.5581], ["N", 0.5063, 0.3344, 0.5564], ["N", 0.6715, 0.671, 0.5571], ["N", 0.8369, 0.001, 0.5571], ["N", 0.6738, 0.1635, 0.557], ["N", 0.8405, 0.4985, 0.5577], ["N", 0.0008, 0.8323, 0.5573], ["N", 0.0086, 0.3315, 0.5585], ["Ga", 0.1662, 0.6635, 0.5178], ["Ga", 0.3346, 0.0015, 0.5162], ["Ga", 0.1673, 0.1686, 0.5181], ["Ga", 0.3334, 0.4986, 0.5185], ["Ga", 0.4985, 0.8308, 0.5178], ["Ga", 0.5012, 0.3345, 0.5173], ["Ga", 0.6665, 0.6665, 0.5176], ["Ga", 0.8337, 0.0009, 0.5173], ["Ga", 0.669, 0.1674, 0.5173], ["Ga", 0.8352, 0.4996, 0.5184], ["Ga", 0.9982, 0.8329, 0.5169], ["Ga", 0.0025, 0.334, 0.5189], ["N", 0.0, 0.5, 0.5047], ["N", 0.1667, 0.8333, 0.5047], ["N", 0.0, 0.0, 0.5047], ["N", 0.1667, 0.3333, 0.5047], ["N", 0.3333, 0.6667, 0.5047], ["N", 0.3333, 0.1667, 0.5047], ["N", 0.5, 0.5, 0.5047], ["N", 0.6667, 0.8333, 0.5047], ["N", 0.5, 0.0, 0.5047], ["N", 0.6667, 0.3333, 0.5047], ["N", 0.8333, 0.6667, 0.5047], ["N", 0.8333, 0.1667, 0.5047], ["Ga", 0.0, 0.5, 0.4649], ["Ga", 0.1667, 0.8333, 0.4649], ["Ga", 0.0, 0.0, 0.4649], ["Ga", 0.1667, 0.3333, 0.4649], ["Ga", 0.3333, 0.6667, 0.4649], ["Ga", 0.3333, 0.1667, 0.4649], ["Ga", 0.5, 0.5, 0.4649], ["Ga", 0.6667, 0.8333, 0.4649], ["Ga", 0.5, 0.0, 0.4649], ["Ga", 0.6667, 0.3333, 0.4649], ["Ga", 0.8333, 0.6667, 0.4649], ["Ga", 0.8333, 0.1667, 0.4649], ["N", 0.1667, 0.6667, 0.4519], ["N", 0.3333, 1.0, 0.4519], ["N", 0.1667, 0.1667, 0.4519], ["N", 0.3333, 0.5, 0.4519], ["N", 0.5, 0.8333, 0.4519], ["N", 0.5, 0.3333, 0.4519], ["N", 0.6667, 0.6667, 0.4519], ["N", 0.8333, 1.0, 0.4519], ["N", 0.6667, 0.1667, 0.4519], ["N", 0.8333, 0.5, 0.4519], ["N", 0.0, 0.8333, 0.4519], ["N", 1.0, 0.3333, 0.4519], ["Ga", 0.1667, 0.6667, 0.4121], ["Ga", 0.3333, 1.0, 0.4121], ["Ga", 0.1667, 0.1667, 0.4121], ["Ga", 0.3333, 0.5, 0.4121], ["Ga", 0.5, 0.8333, 0.4121], ["Ga", 0.5, 0.3333, 0.4121], ["Ga", 0.6667, 0.6667, 0.4121], ["Ga", 0.8333, 1.0, 0.4121], ["Ga", 0.6667, 0.1667, 0.4121], ["Ga", 0.8333, 0.5, 0.4121], ["Ga", 0.0, 0.8333, 0.4121], ["Ga", 1.0, 0.3333, 0.4121], ["N", 0.0, 0.5, 0.3991], ["N", 0.1667, 0.8333, 0.3991], ["N", 0.0, 0.0, 0.3991], ["N", 0.1667, 0.3333, 0.3991], ["N", 0.3333, 0.6667, 0.3991], ["N", 0.3333, 0.1667, 0.3991], ["N", 0.5, 0.5, 0.3991], ["N", 0.6667, 0.8333, 0.3991], ["N", 0.5, 0.0, 0.3991], ["N", 0.6667, 0.3333, 0.3991], ["N", 0.8333, 0.6667, 0.3991], ["N", 0.8333, 0.1667, 0.3991], ["Ga", 0.0, 0.5, 0.3593], ["Ga", 0.1667, 0.8333, 0.3593], ["Ga", 0.0, 0.0, 0.3593], ["Ga", 0.1667, 0.3333, 0.3593], ["Ga", 0.3333, 0.6667, 0.3593], ["Ga", 0.3333, 0.1667, 0.3593], ["Ga", 0.5, 0.5, 0.3593], ["Ga", 0.6667, 0.8333, 0.3593], ["Ga", 0.5, 0.0, 0.3593], ["Ga", 0.6667, 0.3333, 0.3593], ["Ga", 0.8333, 0.6667, 0.3593], ["Ga", 0.8333, 0.1667, 0.3593], ["N", 0.1667, 0.6667, 0.3463], ["N", 0.3333, 1.0, 0.3463], ["N", 0.1667, 0.1667, 0.3463], ["N", 0.3333, 0.5, 0.3463], ["N", 0.5, 0.8333, 0.3463], ["N", 0.5, 0.3333, 0.3463], ["N", 0.6667, 0.6667, 0.3463], ["N", 0.8333, 1.0, 0.3463], ["N", 0.6667, 0.1667, 0.3463], ["N", 0.8333, 0.5, 0.3463], ["N", 0.0, 0.8333, 0.3463], ["N", 1.0, 0.3333, 0.3463], ["H", 0.3333, 1.0, 0.3255], ["H", 0.1667, 0.1667, 0.3255], ["H", 0.3333, 0.5, 0.3255], ["H", 0.5, 0.8333, 0.3255], ["H", 0.6667, 0.6667, 0.3255], ["H", 0.6667, 0.1667, 0.3255], ["H", 0.8333, 0.5, 0.3255], ["H", 0.0, 0.8333, 0.3255], ["H", 1.0, 0.3333, 0.3255], ["Ga", 0.9992, 0.5092, 0.9987], ["Ga", 0.1639, 0.8367, 0.9963], ["Ga", 0.001, 0.0032, 0.0016], ["Ga", 0.1671, 0.3382, 0.0027], ["Ga", 0.3305, 0.6655, 0.002], ["Ga", 0.3293, 0.1679, 1.0], ["Ga", 0.5003, 0.5021, 0.002], ["Ga", 0.6642, 0.8293, 0.9994], ["Ga", 0.4969, 0.9976, 0.0027], ["Ga", 0.665, 0.3323, 0.0001], ["Ga", 0.8323, 0.6693, 0.0006], ["Ga", 0.8302, 0.1661, 0.0002], ["N", 0.1668, 0.6732, 0.0128], ["N", 0.3311, 0.0014, 0.0123], ["N", 0.1643, 0.1695, 0.0146], ["N", 0.3329, 0.5008, 0.0145], ["N", 0.5002, 0.832, 0.0134], ["N", 0.4988, 0.3322, 0.0127], ["N", 0.6663, 0.6693, 0.0147], ["N", 0.8297, 0.9992, 0.0122], ["N", 0.6658, 0.1665, 0.0136], ["N", 0.8291, 0.4997, 0.0128], ["N", 0.0003, 0.836, 0.0126], ["N", 0.9959, 0.3368, 0.0114], ["Ga", 0.1664, 0.6684, 0.0524], ["Ga", 0.3318, 0.9995, 0.0524], ["Ga", 0.1667, 0.1668, 0.0536], ["Ga", 0.3338, 0.5004, 0.0538], ["Ga", 0.5007, 0.8328, 0.0532], ["Ga", 0.4999, 0.3328, 0.0527], ["Ga", 0.6672, 0.6675, 0.0534], ["Ga", 0.8325, 0.9994, 0.0527], ["Ga", 0.6669, 0.1671, 0.0533], ["Ga", 0.8327, 0.5, 0.0526], ["Ga", 0.0008, 0.8334, 0.0525], ["Ga", 0.9991, 0.3343, 0.0525], ["N", 0.0, 0.5, 0.0658], ["N", 0.1667, 0.8333, 0.0658], ["N", 0.0, 0.0, 0.0658], ["N", 0.1667, 0.3333, 0.0658], ["N", 0.3333, 0.6667, 0.0658], ["N", 0.3333, 0.1667, 0.0658], ["N", 0.5, 0.5, 0.0658], ["N", 0.6667, 0.8333, 0.0658], ["N", 0.5, 0.0, 0.0658], ["N", 0.6667, 0.3333, 0.0658], ["N", 0.8333, 0.6667, 0.0658], ["N", 0.8333, 0.1667, 0.0658], ["Ga", 0.0, 0.5, 0.1056], ["Ga", 0.1667, 0.8333, 0.1056], ["Ga", 0.0, 0.0, 0.1056], ["Ga", 0.1667, 0.3333, 0.1056], ["Ga", 0.3333, 0.6667, 0.1056], ["Ga", 0.3333, 0.1667, 0.1056], ["Ga", 0.5, 0.5, 0.1056], ["Ga", 0.6667, 0.8333, 0.1056], ["Ga", 0.5, 0.0, 0.1056], ["Ga", 0.6667, 0.3333, 0.1056], ["Ga", 0.8333, 0.6667, 0.1056], ["Ga", 0.8333, 0.1667, 0.1056], ["N", 0.1667, 0.6667, 0.1186], ["N", 0.3333, 1.0, 0.1186], ["N", 0.1667, 0.1667, 0.1186], ["N", 0.3333, 0.5, 0.1186], ["N", 0.5, 0.8333, 0.1186], ["N", 0.5, 0.3333, 0.1186], ["N", 0.6667, 0.6667, 0.1186], ["N", 0.8333, 1.0, 0.1186], ["N", 0.6667, 0.1667, 0.1186], ["N", 0.8333, 0.5, 0.1186], ["N", 0.0, 0.8333, 0.1186], ["N", 1.0, 0.3333, 0.1186], ["Ga", 0.1667, 0.6667, 0.1584], ["Ga", 0.3333, 1.0, 0.1584], ["Ga", 0.1667, 0.1667, 0.1584], ["Ga", 0.3333, 0.5, 0.1584], ["Ga", 0.5, 0.8333, 0.1584], ["Ga", 0.5, 0.3333, 0.1584], ["Ga", 0.6667, 0.6667, 0.1584], ["Ga", 0.8333, 1.0, 0.1584], ["Ga", 0.6667, 0.1667, 0.1584], ["Ga", 0.8333, 0.5, 0.1584], ["Ga", 0.0, 0.8333, 0.1584], ["Ga", 1.0, 0.3333, 0.1584], ["N", 0.0, 0.5, 0.1715], ["N", 0.1667, 0.8333, 0.1715], ["N", 0.0, 0.0, 0.1715], ["N", 0.1667, 0.3333, 0.1715], ["N", 0.3333, 0.6667, 0.1715], ["N", 0.3333, 0.1667, 0.1715], ["N", 0.5, 0.5, 0.1715], ["N", 0.6667, 0.8333, 0.1715], ["N", 0.5, 0.0, 0.1715], ["N", 0.6667, 0.3333, 0.1715], ["N", 0.8333, 0.6667, 0.1715], ["N", 0.8333, 0.1667, 0.1715], ["Ga", 0.0, 0.5, 0.2113], ["Ga", 0.1667, 0.8333, 0.2113], ["Ga", 0.0, 0.0, 0.2113], ["Ga", 0.1667, 0.3333, 0.2113], ["Ga", 0.3333, 0.6667, 0.2113], ["Ga", 0.3333, 0.1667, 0.2113], ["Ga", 0.5, 0.5, 0.2113], ["Ga", 0.6667, 0.8333, 0.2113], ["Ga", 0.5, 0.0, 0.2113], ["Ga", 0.6667, 0.3333, 0.2113], ["Ga", 0.8333, 0.6667, 0.2113], ["Ga", 0.8333, 0.1667, 0.2113], ["N", 0.1667, 0.6667, 0.2243], ["N", 0.3333, 1.0, 0.2243], ["N", 0.1667, 0.1667, 0.2243], ["N", 0.3333, 0.5, 0.2243], ["N", 0.5, 0.8333, 0.2243], ["N", 0.5, 0.3333, 0.2243], ["N", 0.6667, 0.6667, 0.2243], ["N", 0.8333, 1.0, 0.2243], ["N", 0.6667, 0.1667, 0.2243], ["N", 0.8333, 0.5, 0.2243], ["N", 0.0, 0.8333, 0.2243], ["N", 1.0, 0.3333, 0.2243], ["H", 0.3333, 1.0, 0.245], ["H", 0.1667, 0.1667, 0.245], ["H", 0.3333, 0.5, 0.245], ["H", 0.5, 0.8333, 0.245], ["H", 0.6667, 0.6667, 0.245], ["H", 0.6667, 0.1667, 0.245], ["H", 0.8333, 0.5, 0.245], ["H", 0.0, 0.8333, 0.245], ["H", 1.0, 0.3333, 0.245], ["N", 0.0887, 0.5711, 0.7659], ["O", 0.0852, 0.1186, 0.8098], ["Ga", 0.4881, 0.8143, 0.9464], ["O", 0.6834, 0.2496, 0.7427], ["Si", 0.4701, 0.1265, 0.9039], ["Ga", 0.3501, 0.95, 0.7984], ["O", 0.992, 0.3333, 0.84], ["O", 0.344, 0.1299, 0.6064], ["O", 0.07, 0.942, 0.9126], ["O", 0.0044, 0.5705, 0.9647], ["Ga", 0.4937, 0.5856, 0.6336], ["Ga", 0.6953, 0.4208, 0.9229], ["Ga", 0.9996, 0.8107, 0.7078], ["O", 0.6199, 0.2684, 0.6037], ["O", 0.526, 0.5311, 0.9656], ["Si", 0.7266, 0.3808, 0.7231], ["O", 0.4132, 0.8163, 0.9153], ["Si", 0.1647, 0.1952, 0.9528], ["Si", 0.0357, 0.4728, 0.7362], ["Ga", 0.0408, 0.1748, 0.7359], ["N", 0.4806, 0.797, 0.8599], ["Si", 0.6655, 0.6536, 0.9509], ["O", 0.5212, 0.996, 0.8182], ["Ga", 0.7307, 0.0782, 0.6718], ["Ga", 0.3837, 0.6444, 0.8373], ["Ga", 0.7029, 0.0299, 0.8122], ["O", 0.0755, 0.118, 0.8707], ["Si", 0.2186, 0.1649, 0.7871], ["N", 0.857, 0.9958, 0.6643], ["O", 0.0224, 0.6333, 0.8422], ["O", 0.8988, 0.4722, 0.7233], ["O", 0.6603, 0.3293, 0.6932], ["Si", 0.1701, 0.8945, 0.9287], ["Ga", 0.4628, 0.433, 0.9094], ["O", 0.7899, 0.1361, 0.9601], ["O", 0.0347, 0.2106, 0.6999], ["O", 0.0866, 0.7801, 0.7934], ["O", 0.6822, 0.6812, 0.648], ["Ga", 0.0934, 0.5173, 0.8439], ["O", 0.2287, 0.6063, 0.8142], ["O", 0.8561, 0.0423, 0.7466], ["O", 0.2951, 0.1865, 0.9642], ["O", 0.4915, 0.9976, 0.6082], ["Si", 0.023, 0.5718, 0.9318], ["O", 0.7842, 0.1725, 0.7899], ["O", 0.7661, 0.7609, 0.7488], ["Si", 0.7435, 0.8872, 0.7588], ["Si", 0.4263, 0.4981, 0.7899], ["Ga", 0.2223, 0.7399, 0.7131], ["O", 0.684, 0.9014, 0.6066], ["O", 0.7574, 0.8941, 0.7922], ["O", 0.1614, 0.5545, 0.7148], ["O", 0.9072, 0.4258, 0.6078], ["Si", 0.2522, 0.6388, 0.7815], ["Ga", 0.7371, 0.7942, 0.6805], ["O", 0.0568, 0.3798, 0.6439], ["Ga", 0.2587, 0.5075, 0.9398], ["O", 0.6106, 0.1328, 0.9193], ["Si", 0.7876, 0.6182, 0.637], ["O", 0.3287, 0.3302, 0.7915], ["O", 0.9913, 0.985, 0.6071], ["O", 0.1876, 0.5178, 0.5972], ["Ga", 0.3841, 0.6815, 0.8905], ["O", 0.6722, 0.0438, 0.7066], ["O", 0.5217, 0.9941, 0.9646], ["O", 0.709, 0.4571, 0.6465], ["O", 0.9746, 0.8397, 0.833], ["O", 0.1527, 0.145, 0.7569], ["Si", 0.0443, 0.067, 0.9016], ["O", 0.5156, 0.4929, 0.6067], ["O", 0.8759, 0.1736, 0.6101], ["O", 0.008, 0.0665, 0.9646], ["O", 0.8124, 0.6892, 0.9645], ["O", 0.8541, 0.6099, 0.7702], ["O", 0.5976, 0.8719, 0.7485], ["O", 0.8716, 0.4827, 0.9173], ["O", 0.6628, 0.5785, 0.9217], ["O", 0.9872, 0.3112, 0.7447], ["Ga", 0.8292, 0.9937, 0.9452], ["N", 0.7802, 0.2498, 0.6542], ["O", 0.3423, 0.5633, 0.7726], ["Si", 0.0223, 0.0856, 0.6812], ["O", 0.1642, 0.8945, 0.9618], ["O", 0.0535, 0.9927, 0.7018], ["O", 0.1826, 0.7116, 0.6383], ["N", 0.6647, 0.8188, 0.9569], ["O", 0.1093, 0.7323, 0.9202], ["O", 0.4031, 0.8574, 0.7148], ["O", 0.6685, 0.4826, 0.7331], ["Ga", 0.7925, 0.1826, 0.7542], ["O", 0.817, 0.6574, 0.6059], ["Si", 0.0805, 0.7811, 0.8272], ["O", 0.0823, 0.7713, 0.7376], ["Si", 0.5413, 0.8882, 0.622], ["O", 0.2527, 0.8831, 0.833], ["O", 0.468, 0.0843, 0.8729], ["O", 0.6623, 0.2901, 0.9623], ["Si", 0.6464, 0.1426, 0.951], ["N", 0.5182, 0.3027, 0.9085], ["O", 0.3367, 0.8068, 0.7773], ["Ga", 0.2226, 0.5766, 0.6339], ["O", 0.1437, 0.1608, 0.6574], ["O", 0.1961, 0.2639, 0.6096], ["O", 0.1325, 0.7879, 0.6865], ["O", 0.4627, 0.5587, 0.8204], ["O", 0.8359, 0.0296, 0.8363], ["O", 0.5771, 0.545, 0.7759], ["O", 0.3419, 0.6622, 0.9647], ["Si", 0.4908, 0.1482, 0.6189], ["Ga", 0.17, 0.0834, 0.6243], ["Ga", 0.916, 0.9434, 0.8158], ["Si", 0.7125, 0.5971, 0.7569], ["Si", 0.0226, 0.6825, 0.7669], ["O", 0.3277, 0.0153, 0.9195], ["O", 0.2992, 0.0777, 0.79], ["O", 0.4297, 0.7282, 0.6138], ["Si", 0.6691, 0.3112, 0.6611], ["O", 0.9393, 0.6995, 0.6512], ["O", 0.5107, 0.185, 0.6508], ["O", 0.2448, 0.5516, 0.8654], ["O", 0.1575, 0.2031, 0.9204], ["O", 0.1722, 0.9398, 0.6416], ["Ga", 0.8574, 0.005, 0.6253], ["O", 0.8869, 0.0262, 0.9111], ["O", 0.1807, 0.3451, 0.964], ["Si", 0.9041, 0.3147, 0.6292], ["O", 0.5877, 0.7769, 0.6984], ["N", 0.3338, 0.5208, 0.6538], ["O", 0.5808, 0.9335, 0.6524], ["O", 0.8231, 0.7162, 0.6979], ["Ga", 0.4351, 0.9335, 0.8531], ["Si", 0.108, 0.7851, 0.6528], ["Ga", 0.2049, 0.3404, 0.6441], ["O", 0.1074, 0.4937, 0.924], ["Si", 0.5594, 0.8835, 0.716], ["Ga", 0.0126, 0.1873, 0.8441], ["N", 0.3957, 0.5475, 0.9139]]}, "structure_after_r2scan": {"lattice_angstrom": [[9.567, 5.524, 0.0], [-9.567, 5.524, 0.0], [0.0, 0.0, 49.176]], "sites_fractional": [["Ga", 0.004, 0.4861, 0.5755], ["Ga", 0.1666, 0.8316, 0.5638], ["Ga", 0.9996, 0.9985, 0.5696], ["Ga", 0.1734, 0.3375, 0.5763], ["Ga", 0.3228, 0.6518, 0.5738], ["Ga", 0.3369, 0.1707, 0.5689], ["Ga", 0.503, 0.4975, 0.5708], ["Ga", 0.6635, 0.8316, 0.5689], ["Ga", 0.5013, 0.9991, 0.5672], ["Ga", 0.673, 0.3334, 0.5704], ["Ga", 0.8302, 0.6578, 0.5705], ["Ga", 0.8386, 0.1659, 0.5708], ["N", 0.1639, 0.6646, 0.5581], ["N", 0.3348, 0.0001, 0.5565], ["N", 0.1673, 0.1638, 0.5579], ["N", 0.3371, 0.4966, 0.5578], ["N", 0.4939, 0.8273, 0.5577], ["N", 0.5038, 0.3326, 0.5565], ["N", 0.6682, 0.6679, 0.5575], ["N", 0.8327, 0.997, 0.5575], ["N", 0.6715, 0.163, 0.5573], ["N", 0.8385, 0.4973, 0.5576], ["N", 0.9977, 0.8299, 0.5578], ["N", 0.0042, 0.3255, 0.5581], ["Ga", 0.1659, 0.6633, 0.518], ["Ga", 0.3344, 0.0016, 0.5165], ["Ga", 0.1669, 0.1684, 0.5184], ["Ga", 0.333, 0.4985, 0.5188], ["Ga", 0.4982, 0.831, 0.5179], ["Ga", 0.501, 0.3344, 0.5176], ["Ga", 0.6661, 0.6661, 0.5179], ["Ga", 0.8332, 0.0006, 0.5177], ["Ga", 0.6689, 0.1677, 0.5176], ["Ga", 0.8349, 0.4994, 0.5185], ["Ga", 0.9978, 0.8326, 0.5173], ["Ga", 0.0018, 0.3331, 0.5189], ["N", 0.0, 0.5, 0.5047], ["N", 0.1667, 0.8333, 0.5047], ["N", 0.0, 0.0, 0.5047], ["N", 0.1667, 0.3333, 0.5047], ["N", 0.3333, 0.6667, 0.5047], ["N", 0.3333, 0.1667, 0.5047], ["N", 0.5, 0.5, 0.5047], ["N", 0.6667, 0.8333, 0.5047], ["N", 0.5, 0.0, 0.5047], ["N", 0.6667, 0.3333, 0.5047], ["N", 0.8333, 0.6667, 0.5047], ["N", 0.8333, 0.1667, 0.5047], ["Ga", 0.0, 0.5, 0.4649], ["Ga", 0.1667, 0.8333, 0.4649], ["Ga", 0.0, 0.0, 0.4649], ["Ga", 0.1667, 0.3333, 0.4649], ["Ga", 0.3333, 0.6667, 0.4649], ["Ga", 0.3333, 0.1667, 0.4649], ["Ga", 0.5, 0.5, 0.4649], ["Ga", 0.6667, 0.8333, 0.4649], ["Ga", 0.5, 0.0, 0.4649], ["Ga", 0.6667, 0.3333, 0.4649], ["Ga", 0.8333, 0.6667, 0.4649], ["Ga", 0.8333, 0.1667, 0.4649], ["N", 0.1667, 0.6667, 0.4519], ["N", 0.3333, 1.0, 0.4519], ["N", 0.1667, 0.1667, 0.4519], ["N", 0.3333, 0.5, 0.4519], ["N", 0.5, 0.8333, 0.4519], ["N", 0.5, 0.3333, 0.4519], ["N", 0.6667, 0.6667, 0.4519], ["N", 0.8333, 1.0, 0.4519], ["N", 0.6667, 0.1667, 0.4519], ["N", 0.8333, 0.5, 0.4519], ["N", 0.0, 0.8333, 0.4519], ["N", 1.0, 0.3333, 0.4519], ["Ga", 0.1667, 0.6667, 0.4121], ["Ga", 0.3333, 1.0, 0.4121], ["Ga", 0.1667, 0.1667, 0.4121], ["Ga", 0.3333, 0.5, 0.4121], ["Ga", 0.5, 0.8333, 0.4121], ["Ga", 0.5, 0.3333, 0.4121], ["Ga", 0.6667, 0.6667, 0.4121], ["Ga", 0.8333, 1.0, 0.4121], ["Ga", 0.6667, 0.1667, 0.4121], ["Ga", 0.8333, 0.5, 0.4121], ["Ga", 0.0, 0.8333, 0.4121], ["Ga", 1.0, 0.3333, 0.4121], ["N", 0.0, 0.5, 0.3991], ["N", 0.1667, 0.8333, 0.3991], ["N", 0.0, 0.0, 0.3991], ["N", 0.1667, 0.3333, 0.3991], ["N", 0.3333, 0.6667, 0.3991], ["N", 0.3333, 0.1667, 0.3991], ["N", 0.5, 0.5, 0.3991], ["N", 0.6667, 0.8333, 0.3991], ["N", 0.5, 0.0, 0.3991], ["N", 0.6667, 0.3333, 0.3991], ["N", 0.8333, 0.6667, 0.3991], ["N", 0.8333, 0.1667, 0.3991], ["Ga", 0.0, 0.5, 0.3593], ["Ga", 0.1667, 0.8333, 0.3593], ["Ga", 0.0, 0.0, 0.3593], ["Ga", 0.1667, 0.3333, 0.3593], ["Ga", 0.3333, 0.6667, 0.3593], ["Ga", 0.3333, 0.1667, 0.3593], ["Ga", 0.5, 0.5, 0.3593], ["Ga", 0.6667, 0.8333, 0.3593], ["Ga", 0.5, 0.0, 0.3593], ["Ga", 0.6667, 0.3333, 0.3593], ["Ga", 0.8333, 0.6667, 0.3593], ["Ga", 0.8333, 0.1667, 0.3593], ["N", 0.1667, 0.6667, 0.3463], ["N", 0.3333, 1.0, 0.3463], ["N", 0.1667, 0.1667, 0.3463], ["N", 0.3333, 0.5, 0.3463], ["N", 0.5, 0.8333, 0.3463], ["N", 0.5, 0.3333, 0.3463], ["N", 0.6667, 0.6667, 0.3463], ["N", 0.8333, 1.0, 0.3463], ["N", 0.6667, 0.1667, 0.3463], ["N", 0.8333, 0.5, 0.3463], ["N", 0.0, 0.8333, 0.3463], ["N", 1.0, 0.3333, 0.3463], ["H", 0.3333, 1.0, 0.3255], ["H", 0.1667, 0.1667, 0.3255], ["H", 0.3333, 0.5, 0.3255], ["H", 0.5, 0.8333, 0.3255], ["H", 0.6667, 0.6667, 0.3255], ["H", 0.6667, 0.1667, 0.3255], ["H", 0.8333, 0.5, 0.3255], ["H", 0.0, 0.8333, 0.3255], ["H", 1.0, 0.3333, 0.3255], ["Ga", 0.9981, 0.5092, 0.9987], ["Ga", 0.1625, 0.8363, 0.9964], ["Ga", 0.0008, 0.003, 0.0012], ["Ga", 0.1664, 0.3379, 0.0022], ["Ga", 0.33, 0.6654, 0.0016], ["Ga", 0.3286, 0.1678, 0.9994], ["Ga", 0.5001, 0.5016, 0.0014], ["Ga", 0.6637, 0.8287, 0.9989], ["Ga", 0.4966, 0.9975, 0.0023], ["Ga", 0.6641, 0.331, 0.0], ["Ga", 0.8317, 0.6683, 0.0002], ["Ga", 0.8291, 0.1659, 0.9997], ["N", 0.1664, 0.673, 0.0128], ["N", 0.3309, 0.0016, 0.0122], ["N", 0.1637, 0.1694, 0.0144], ["N", 0.3326, 0.5005, 0.0142], ["N", 0.5001, 0.8319, 0.0132], ["N", 0.4982, 0.332, 0.0126], ["N", 0.6659, 0.6691, 0.0144], ["N", 0.8294, 0.9992, 0.012], ["N", 0.6655, 0.1654, 0.0138], ["N", 0.8281, 0.4992, 0.0128], ["N", 0.9991, 0.8355, 0.0127], ["N", 0.9953, 0.3366, 0.0113], ["Ga", 0.1665, 0.6685, 0.0523], ["Ga", 0.3319, 0.9998, 0.0522], ["Ga", 0.1667, 0.1669, 0.0534], ["Ga", 0.3338, 0.5004, 0.0535], ["Ga", 0.5007, 0.8329, 0.0529], ["Ga", 0.4998, 0.3329, 0.0525], ["Ga", 0.6671, 0.6676, 0.0532], ["Ga", 0.8324, 0.9994, 0.0524], ["Ga", 0.6668, 0.1669, 0.0532], ["Ga", 0.8325, 0.5, 0.0525], ["Ga", 0.0004, 0.8334, 0.0524], ["Ga", 0.9989, 0.3343, 0.0523], ["N", 0.0, 0.5, 0.0658], ["N", 0.1667, 0.8333, 0.0658], ["N", 0.0, 0.0, 0.0658], ["N", 0.1667, 0.3333, 0.0658], ["N", 0.3333, 0.6667, 0.0658], ["N", 0.3333, 0.1667, 0.0658], ["N", 0.5, 0.5, 0.0658], ["N", 0.6667, 0.8333, 0.0658], ["N", 0.5, 0.0, 0.0658], ["N", 0.6667, 0.3333, 0.0658], ["N", 0.8333, 0.6667, 0.0658], ["N", 0.8333, 0.1667, 0.0658], ["Ga", 0.0, 0.5, 0.1056], ["Ga", 0.1667, 0.8333, 0.1056], ["Ga", 0.0, 0.0, 0.1056], ["Ga", 0.1667, 0.3333, 0.1056], ["Ga", 0.3333, 0.6667, 0.1056], ["Ga", 0.3333, 0.1667, 0.1056], ["Ga", 0.5, 0.5, 0.1056], ["Ga", 0.6667, 0.8333, 0.1056], ["Ga", 0.5, 0.0, 0.1056], ["Ga", 0.6667, 0.3333, 0.1056], ["Ga", 0.8333, 0.6667, 0.1056], ["Ga", 0.8333, 0.1667, 0.1056], ["N", 0.1667, 0.6667, 0.1186], ["N", 0.3333, 1.0, 0.1186], ["N", 0.1667, 0.1667, 0.1186], ["N", 0.3333, 0.5, 0.1186], ["N", 0.5, 0.8333, 0.1186], ["N", 0.5, 0.3333, 0.1186], ["N", 0.6667, 0.6667, 0.1186], ["N", 0.8333, 1.0, 0.1186], ["N", 0.6667, 0.1667, 0.1186], ["N", 0.8333, 0.5, 0.1186], ["N", 0.0, 0.8333, 0.1186], ["N", 1.0, 0.3333, 0.1186], ["Ga", 0.1667, 0.6667, 0.1584], ["Ga", 0.3333, 1.0, 0.1584], ["Ga", 0.1667, 0.1667, 0.1584], ["Ga", 0.3333, 0.5, 0.1584], ["Ga", 0.5, 0.8333, 0.1584], ["Ga", 0.5, 0.3333, 0.1584], ["Ga", 0.6667, 0.6667, 0.1584], ["Ga", 0.8333, 1.0, 0.1584], ["Ga", 0.6667, 0.1667, 0.1584], ["Ga", 0.8333, 0.5, 0.1584], ["Ga", 0.0, 0.8333, 0.1584], ["Ga", 1.0, 0.3333, 0.1584], ["N", 0.0, 0.5, 0.1715], ["N", 0.1667, 0.8333, 0.1715], ["N", 0.0, 0.0, 0.1715], ["N", 0.1667, 0.3333, 0.1715], ["N", 0.3333, 0.6667, 0.1715], ["N", 0.3333, 0.1667, 0.1715], ["N", 0.5, 0.5, 0.1715], ["N", 0.6667, 0.8333, 0.1715], ["N", 0.5, 0.0, 0.1715], ["N", 0.6667, 0.3333, 0.1715], ["N", 0.8333, 0.6667, 0.1715], ["N", 0.8333, 0.1667, 0.1715], ["Ga", 0.0, 0.5, 0.2113], ["Ga", 0.1667, 0.8333, 0.2113], ["Ga", 0.0, 0.0, 0.2113], ["Ga", 0.1667, 0.3333, 0.2113], ["Ga", 0.3333, 0.6667, 0.2113], ["Ga", 0.3333, 0.1667, 0.2113], ["Ga", 0.5, 0.5, 0.2113], ["Ga", 0.6667, 0.8333, 0.2113], ["Ga", 0.5, 0.0, 0.2113], ["Ga", 0.6667, 0.3333, 0.2113], ["Ga", 0.8333, 0.6667, 0.2113], ["Ga", 0.8333, 0.1667, 0.2113], ["N", 0.1667, 0.6667, 0.2243], ["N", 0.3333, 1.0, 0.2243], ["N", 0.1667, 0.1667, 0.2243], ["N", 0.3333, 0.5, 0.2243], ["N", 0.5, 0.8333, 0.2243], ["N", 0.5, 0.3333, 0.2243], ["N", 0.6667, 0.6667, 0.2243], ["N", 0.8333, 1.0, 0.2243], ["N", 0.6667, 0.1667, 0.2243], ["N", 0.8333, 0.5, 0.2243], ["N", 0.0, 0.8333, 0.2243], ["N", 1.0, 0.3333, 0.2243], ["H", 0.3333, 1.0, 0.245], ["H", 0.1667, 0.1667, 0.245], ["H", 0.3333, 0.5, 0.245], ["H", 0.5, 0.8333, 0.245], ["H", 0.6667, 0.6667, 0.245], ["H", 0.6667, 0.1667, 0.245], ["H", 0.8333, 0.5, 0.245], ["H", 0.0, 0.8333, 0.245], ["H", 1.0, 0.3333, 0.245], ["N", 0.065, 0.5561, 0.7671], ["O", 0.0585, 0.1017, 0.8102], ["Ga", 0.4878, 0.8132, 0.9458], ["O", 0.6651, 0.2326, 0.7446], ["Si", 0.4667, 0.1277, 0.904], ["Ga", 0.3253, 0.9365, 0.799], ["O", 0.9796, 0.3229, 0.842], ["O", 0.3323, 0.1238, 0.6065], ["O", 0.0675, 0.9418, 0.9129], ["O", 0.0013, 0.5737, 0.965], ["Ga", 0.4793, 0.5587, 0.6366], ["Ga", 0.6963, 0.429, 0.9194], ["Ga", 0.9769, 0.7902, 0.7081], ["O", 0.6059, 0.2718, 0.6039], ["O", 0.5258, 0.5305, 0.9651], ["Si", 0.707, 0.3624, 0.7247], ["O", 0.4153, 0.8202, 0.9148], ["Si", 0.1629, 0.196, 0.9523], ["Si", 0.0156, 0.457, 0.7377], ["Ga", 0.0138, 0.1559, 0.737], ["N", 0.4714, 0.7958, 0.8584], ["Si", 0.665, 0.6544, 0.9505], ["O", 0.4988, 0.9893, 0.818], ["Ga", 0.7081, 0.0577, 0.6718], ["Ga", 0.3669, 0.6385, 0.837], ["Ga", 0.6785, 0.0135, 0.8145], ["O", 0.0677, 0.1116, 0.8703], ["Si", 0.1926, 0.1494, 0.7878], ["N", 0.8348, 0.9763, 0.6646], ["O", 0.0027, 0.6202, 0.8435], ["O", 0.8785, 0.4548, 0.7245], ["O", 0.6451, 0.3083, 0.6945], ["Si", 0.1693, 0.8973, 0.9292], ["Ga", 0.4598, 0.4354, 0.91], ["O", 0.7876, 0.1351, 0.9599], ["O", 0.0061, 0.1881, 0.7009], ["O", 0.062, 0.7659, 0.7944], ["O", 0.6647, 0.6633, 0.6488], ["Ga", 0.0777, 0.5073, 0.8454], ["O", 0.2084, 0.5965, 0.8151], ["O", 0.8298, 0.0257, 0.7484], ["O", 0.2943, 0.1896, 0.9639], ["O", 0.4907, 0.0026, 0.608], ["Si", 0.0223, 0.575, 0.9322], ["O", 0.7709, 0.1603, 0.7933], ["O", 0.7404, 0.7443, 0.7498], ["Si", 0.7161, 0.8695, 0.7601], ["Si", 0.4005, 0.4829, 0.7901], ["Ga", 0.199, 0.7221, 0.7145], ["O", 0.664, 0.8829, 0.6071], ["O", 0.7288, 0.8761, 0.7936], ["O", 0.1409, 0.5374, 0.7163], ["O", 0.8855, 0.399, 0.6056], ["Si", 0.2294, 0.6261, 0.7823], ["Ga", 0.7192, 0.7785, 0.6817], ["O", 0.0369, 0.3684, 0.6437], ["Ga", 0.2563, 0.5085, 0.9393], ["O", 0.6083, 0.1349, 0.9191], ["Si", 0.7784, 0.6112, 0.638], ["O", 0.299, 0.3156, 0.792], ["O", 0.9801, 0.9724, 0.6077], ["O", 0.1733, 0.5064, 0.5968], ["Ga", 0.3816, 0.684, 0.8897], ["O", 0.6487, 0.024, 0.7064], ["O", 0.5207, 0.9928, 0.9644], ["O", 0.7178, 0.455, 0.6495], ["O", 0.9509, 0.8245, 0.8341], ["O", 0.1264, 0.1248, 0.7575], ["Si", 0.0404, 0.0653, 0.9012], ["O", 0.4933, 0.4791, 0.6069], ["O", 0.8615, 0.1554, 0.6103], ["O", 0.007, 0.0673, 0.9645], ["O", 0.8108, 0.6874, 0.9641], ["O", 0.83, 0.5949, 0.771], ["O", 0.5711, 0.8526, 0.7488], ["O", 0.873, 0.4903, 0.9167], ["O", 0.6614, 0.5833, 0.9208], ["O", 0.9689, 0.2963, 0.7466], ["Ga", 0.8276, 0.9935, 0.9451], ["N", 0.7595, 0.229, 0.6535], ["O", 0.3184, 0.5505, 0.773], ["Si", 0.9991, 0.0676, 0.6817], ["O", 0.1599, 0.897, 0.9623], ["O", 0.0317, 0.9714, 0.7009], ["O", 0.1371, 0.6818, 0.637], ["N", 0.6643, 0.8186, 0.9569], ["O", 0.1127, 0.7355, 0.9208], ["O", 0.3801, 0.8377, 0.714], ["O", 0.6471, 0.464, 0.7338], ["Ga", 0.7765, 0.172, 0.7578], ["O", 0.7956, 0.6293, 0.6061], ["Si", 0.0579, 0.7673, 0.8283], ["O", 0.0591, 0.7542, 0.7383], ["Si", 0.5232, 0.88, 0.6216], ["O", 0.2304, 0.8709, 0.8338], ["O", 0.4561, 0.0791, 0.8733], ["O", 0.6587, 0.2859, 0.9631], ["Si", 0.6437, 0.1423, 0.9508], ["N", 0.5166, 0.3057, 0.9079], ["O", 0.3122, 0.794, 0.7777], ["Ga", 0.2156, 0.5765, 0.6327], ["O", 0.1204, 0.148, 0.6579], ["O", 0.1806, 0.2533, 0.6102], ["O", 0.1106, 0.7675, 0.6866], ["O", 0.4396, 0.5465, 0.8202], ["O", 0.8157, 0.0153, 0.838], ["O", 0.5489, 0.5247, 0.7755], ["O", 0.3408, 0.663, 0.9645], ["Si", 0.4811, 0.1478, 0.6192], ["Ga", 0.1585, 0.0737, 0.6256], ["Ga", 0.8892, 0.9258, 0.817], ["Si", 0.6875, 0.5798, 0.7574], ["Si", 0.9984, 0.6671, 0.768], ["O", 0.3267, 0.0197, 0.9207], ["O", 0.275, 0.0645, 0.7909], ["O", 0.396, 0.7306, 0.6116], ["Si", 0.6594, 0.3003, 0.6624], ["O", 0.9278, 0.7247, 0.6505], ["O", 0.4988, 0.1861, 0.651], ["O", 0.2336, 0.5514, 0.8665], ["O", 0.1549, 0.2025, 0.9199], ["O", 0.1784, 0.937, 0.6424], ["Ga", 0.8406, 0.9868, 0.6257], ["O", 0.8836, 0.0252, 0.911], ["O", 0.1787, 0.3454, 0.9637], ["Si", 0.8854, 0.2968, 0.6289], ["O", 0.5664, 0.7579, 0.6987], ["N", 0.3152, 0.5103, 0.6532], ["O", 0.5554, 0.9142, 0.6524], ["O", 0.7991, 0.6938, 0.6989], ["Ga", 0.416, 0.9267, 0.853], ["Si", 0.0944, 0.7795, 0.6533], ["Ga", 0.1803, 0.3287, 0.6443], ["O", 0.101, 0.4908, 0.925], ["Si", 0.5366, 0.8647, 0.7162], ["Ga", 0.9957, 0.1735, 0.8436], ["N", 0.3953, 0.5527, 0.9139]]}, "definitions": "The barrier for holes is the channel's valence edge less the insulator's, and that for electrons is the insulator's conduction edge less the channel's. By our own rule, the glass's valence edge passes over one filled level for every 20 anions, which in oxides usually puts it 0.2 to 0.7 eV under the highest, and with nitrogen can put it further. Its conduction edge passes over up to as many empty levels that are spread over fewer than ten atoms.", "run_times": ["r²SCAN and HSE06 on the channel's crystal (4 atoms): 11 s on 16 vCPUs (Intel Xeon).", "melt, quench and vibrations of the glass with PET-MAD, 6 runs (123 atoms): 1,172 to 3,433 s each on 4 vCPUs (AMD EPYC, Intel Xeon).", "r²SCAN relaxation of the glass in the DFT code, 6 runs (123 atoms): 211 to 495 s each on 16 vCPUs (AMD EPYC, Intel Xeon).", "levels of the glass in the DFT code, once with HSE06 and twice with dielectric-dependent PBE0, 6 runs (123 atoms): 395 to 811 s each on 16 vCPUs (AMD EPYC, Intel Xeon).", "melt and quench of the insulator on the channel with PET-MAD, 10 runs (305 atoms): 1,363 to 1,988 s each on 16 vCPUs (AMD EPYC).", "r²SCAN relaxation of the stack in the DFT code, 10 runs (395 atoms): 344 to 1,067 s each on 16 vCPUs (Intel Xeon)."]}